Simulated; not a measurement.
{"formula": "ScCuAu4", "space_group": "P4/mmm", "property": "orbital make-up of the electronic states", "method": {"name": "r²SCAN, with Löwdin's projections of the states", "program": "our DFT code", "known_error": "In our tests on 61 crystals, our DFT code and VASP agreed within 0.05 eV on a centre and 1 point on a share nine times in ten, but another choice of orbitals often changes a share by 10 to 60% of itself, and typically moves a centre by 0.1 eV, or by 0.3 for an early metal's d and 0.7 for a metal's p."}, "notes": ["Our DFT code projects the states on free atoms' orbitals, made orthogonal by Löwdin's method, and our own script averages over energy, so counts and shares are approximate.", "A shell's centre is the mean energy of the middle 80% of its filled states, over all its element's atoms, and its marks are the means around their 10% and 90% points. Its count includes its share of the bonds, so a formally empty shell has one too.", "Energies are from the Fermi level, and states are counted down to −12 eV, or −17 for Sc 3d. A shell may have gaps between its marks, so its centre is a mean and needn't be a level. Weight in a distant band can pull a mark far out, and the centre too.", "Densities of states are of both spins, and are converged to about 5%, except beside narrow peaks and in dips. Those at the Fermi level are averaged over about 0.1 eV, so beside a steep edge they take in its tail.", "The d shell of Sc is wide enough to take in part of the neighbours' states, so its weight in the filled states and at the Fermi level can be too high.", "These states are calculated without spin–orbit coupling, which would split Au 5d."], "caution": "Some of these results are doubtful; see the notes after them.", "values": {"filled_shells": {"Sc 3d": {"electrons_per_atom": 1.9, "centre_eV": -2.96, "lower_mark_eV": -6.3, "upper_mark_eV": -0.4}, "Cu 3d": {"electrons_per_atom": 9.8, "centre_eV": -2.38, "lower_mark_eV": -4.0, "upper_mark_eV": -1.7}, "Au 5d": {"electrons_per_atom": 9.7, "centre_eV": -4.79, "lower_mark_eV": -6.4, "upper_mark_eV": -2.9}}, "states_at_the_fermi_level_per_eV_per_atom": 0.34, "mean_states_per_eV_per_atom_in_ranges_from_the_fermi_level": {"−1.5 to 0 eV": 0.32, "−0.3 to 0 eV": 0.34, "0 to 0.3 eV": 0.36, "0 to 1.5 eV": 0.47}, "shares_at_the_fermi_level_percent": {"Sc 3d": 29, "Au 5d": 12, "Cu 3d": 6, "the rest": 52}, "states_at_the_fermi_level_per_eV_per_atom_of_its_element": {"Sc 3d": 0.6, "Cu 3d": 0.12, "Au 5d": 0.062}}, "structure": {"cell": {"a": 3.436, "c": 8.712}, "sites": [["Sc", "1a", 0, 0, 0], ["Cu", "1d", 0.5, 0.5, 0.5], ["Au", "2g", 0, 0, 0.3446], ["Au", "2h", 0.5, 0.5, 0.1726]], "relaxed_in": "r²SCAN", "starting_structure": "a calculated one from the Open Quantum Materials Database"}, "ground_state": {"method": "r²SCAN", "program": "our DFT code", "energy_above_hull_meV_per_atom": 89, "magnetic_order": "none"}, "notes_on_the_results": {"notes": ["Within 1.5 eV of the Fermi level the density of states, per eV and atom and averaged over about 0.1 eV, is highest (0.68) at +1.05 eV. Within 1.5 eV of the Fermi level it is lowest (0.29) at −0.50 eV.", "The rest of the states lies in shells that aren't named, such as most elements' outer s, or in no orbital, as between the atoms. At the Fermi level it is so large that the named shells are a poor description. Most metals' empty p shells aren't projected on, so their neighbours' counts and shares take in part of that weight."]}, "run_times": {"this_property": ["Our DFT code, r²SCAN single point with density of states (6 atoms, 400 k-points, 2,888-point k-mesh for the density of states): 44 s on 4 vCPUs (Intel Xeon)."]}}